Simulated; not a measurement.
{"formula": "CeCuSn", "space_group": "P6_3mc", "property": "plasma frequency and Fermi velocity", "method": {"name": "r²SCAN", "program": "The DFT code and BoltzTraP2 26.3.1", "known_error": "In our tests on 28 metals, its plasma frequencies missed the measured ones by 13% in the median and were mostly too high, most of all in the magnets Fe and FeSn, at 1.7 and 2.6 times the measured."}, "notes": ["BoltzTraP2 interpolated the bands from 2223 irreducible k-points. The sums over the Fermi surface are at 300 K, without spin–orbit coupling, averaged over magnetic domains. The plasma frequency is Drude's, unscreened. All electrons are taken to have one mean free path λ, which isn't calculated. Correlations that make electrons heavier are left out.", "These are the figures of the magnetic order that is given, and can change much with that order.", "Where Ce's 4f states lie at the Fermi level, their correlation can make the real velocity and plasma frequency far lower.", "The remaining notes are on the crystal's structure and ground state.", "r²SCAN leaves the 4f electron of trivalent Ce at the Fermi level, which can make an insulator a metal. A partly filled 4f shell has several states in r²SCAN, and a calculation can end in one that is up to 0.1 eV per atom above the lowest.", "r²SCAN can give a metal moments that are too large, or that the real one lacks, and can choose the wrong order."], "caution": "Some of these results are doubtful; see the notes after them.", "values": {"plasma_frequency_eV": 0.58, "rms_fermi_velocity_1e5_m_per_s": 2.63, "resistivity_times_mean_free_path_1e-16_ohm_m2": 443, "lowest_plasma_frequency_eV": 0.39, "highest_plasma_frequency_eV": 0.65, "resistivity_times_mean_free_path_along_best_axis_1e-16_ohm_m2": 376, "resistivity_times_mean_free_path_along_worst_axis_1e-16_ohm_m2": 686}, "structure": {"cell": {"a": 4.594, "c": 7.778}, "sites": [["Ce", "2a", 0, 0, 0], ["Cu", "2b", "1/3", "2/3", 0.2006], ["Sn", "2b", "1/3", "2/3", 0.7661]], "relaxed_in": "r²SCAN", "starting_structure": "a calculated one from the Materials Project"}, "ground_state": {"method": "r²SCAN", "program": "dft", "energy_above_hull_meV_per_atom": 0, "magnetic_order": "antiferromagnetic"}, "notes_on_the_results": {"notes": ["The plasma frequency is 0.65 eV in the ab plane and 0.39 along c, with a root mean square of 0.58. On their own k-mesh, these sums have 0.044 states per eV and atom at the Fermi level.", "The resistivity times λ is 376 × 10⁻¹⁶ Ω m² in the ab plane and 686 along c, with a harmonic mean of 443.", "In this method it has few carriers, whose number rests on a slight overlap of the bands, so these figures are only rough."]}, "run_times": {"this_property": ["r²SCAN single point with band energies, 13 runs (12 atoms, 504 k-points, spin-polarised): from 50 s (bands at 54 k-points) to 2.0 min (bands at 556 k-points) on 16 vCPUs (AMD EPYC), summing to 20 min.", "BoltzTraP2, band interpolation and Boltzmann transport, 5 runs (12 atoms, 14 bands): from 3 s (54 irreducible k-points) to 28 s (2,223 irreducible k-points) on 4 vCPUs (Intel Xeon), summing to 45 s.", "Together these used 5.3 vCPU-hours."]}}